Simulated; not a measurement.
{"formula": "Cu2V2O7", "space_group": "C2/c", "property": "electric field gradients and quadrupole couplings", "method": {"name": "r²SCAN+U (U = 3 eV on Cu and 1 eV on V)", "program": "dft", "known_error": "In our tests on 74 crystals, none a known magnet or with a U, 83 quadrupole couplings lay typically 10% from the measured ones, but small ones can be far off, and in four salts with nearly degenerate d orbitals Fe's Mössbauer splittings were mostly 1.6 to 3 times too large."}, "notes": ["The gradients are for atoms at rest. Vzz is the tensor's principal value of largest size. A coupling is the size of eQVzz/h, for the isotope's tabulated quadrupole moment Q (Stone, IAEA, INDC(NDS)-0833, 2021). A site's number counts its element's sites in the structure's order.", "The gradients are those of the magnetic state, whose order, uneven filling of the orbitals or slight distortion can give a site a gradient or an asymmetry that the structure's symmetry forbids. Where it makes a site's atoms differ, the largest is given. An NQR line leaves out the hyperfine field of that order, which would split it.", "The remaining notes are on the crystal's structure and ground state.", "In our tests on ten oxides and oxychlorides of divalent Cu, the gap in r²SCAN with a U missed measured ones by 0.4 eV on average, and was from 1.0 too narrow to 0.4 too wide.", "r²SCAN+U can choose the wrong magnetic order, or give one to a crystal that really has none."], "caution": "Some of these results are doubtful; see the notes after them.", "structure": {"cell": {"a": 7.72, "b": 8.008, "c": 10.109, "beta": 109.93}, "sites": [["Cu", "8f", 0.1874, 0.0727, 0.485], ["V", "8f", 0.2238, 0.2785, 0.7869], ["O", "4e", 0, 0.636, 0.25], ["O", "8f", 0.123, 0.089, 0.1031], ["O", "8f", 0.2674, 0.4038, 0.1346], ["O", "8f", 0.2358, 0.2514, 0.3712]], "relaxed_in": "r²SCAN+U (U = 3 eV on Cu and 1 eV on V)", "starting_structure": "a calculated one from the Materials Project"}, "values": {"sites": {"Cu": {"Vzz_1e21_V_per_m2": -17.4, "asymmetry": 0.53, "Vzz_axis": "at 77° to its shortest bond (to O)", "isotope": "63Cu", "quadrupole_coupling_size_MHz": 92.7, "highest_NQR_line_MHz": 48.5}, "V": {"Vzz_1e21_V_per_m2": 3.47, "asymmetry": 0.31, "isotope": "51V", "quadrupole_coupling_size_MHz": 4.37, "highest_NQR_line_MHz": 0.926}, "O1": {"Vzz_1e21_V_per_m2": 3.59, "asymmetry": 0.26, "isotope": "17O", "quadrupole_coupling_size_MHz": 2.22, "highest_NQR_line_MHz": 0.657}, "O2": {"Vzz_1e21_V_per_m2": -5.68, "asymmetry": 0.62, "isotope": "17O", "quadrupole_coupling_size_MHz": 3.51, "highest_NQR_line_MHz": 0.99}, "O3": {"Vzz_1e21_V_per_m2": 4.31, "asymmetry": 0.83, "isotope": "17O", "quadrupole_coupling_size_MHz": 2.67, "highest_NQR_line_MHz": 0.726}, "O4": {"Vzz_1e21_V_per_m2": -4.36, "asymmetry": 0.38, "isotope": "17O", "quadrupole_coupling_size_MHz": 2.7, "highest_NQR_line_MHz": 0.788}}}, "ground_state": {"method": "r²SCAN+U", "program": "dft", "energy_above_hull_meV_per_atom": 0, "magnetic_order": "antiferromagnetic"}, "notes_on_the_results": {"notes": ["By Löwdin's projections, Cu's d orbitals hold 9.21 electrons, and dxy + dx²−y² − (dxz + dyz)/2 − dz² is −0.67, with z along the axis of Vzz. These counts move charge from anions to cations, so they compare only between sites with like neighbours, and to about 0.03 electron. A positive imbalance makes Vzz more positive, but uneven p orbitals, which aren't counted, often outweigh it.", "Where the asymmetry is near 1, Vzz's sign and axis say little.", "The remaining notes are on the crystal's structure and ground state.", "The crystal's relaxation moved far from the starting structure.", "The electrons with a U may settle in several states, and this is the lowest that a search found in this cell."]}, "run_times": {"this_property": ["r²SCAN+U single point with electric field gradients (22 atoms, 144 k-points, spin-polarised): 52 s on 16 vCPUs (AMD EPYC).", "r²SCAN+U single point (22 atoms, 144 k-points, spin-polarised): 65 s on 16 vCPUs (AMD EPYC).", "Together these used 31 vCPU-minutes."]}}